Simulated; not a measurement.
{"formula": "Ba3Ru2O7", "space_group": "I4/mmm", "property": "optical response and colour of a metal", "method": {"name": "r²SCAN", "program": "dft", "known_error": "In our tests on 21 metals, its reflectance near 633 nm missed the measured one by 4 percentage points in the median, but by 19 to 28 in copper, TiN and AuAl₂, and in an earlier test by 38 in VN."}, "notes": ["The spectrum is that of independent particles, without local fields or spin–orbit coupling. The free electrons' damping isn't calculated, but taken as 0.1 eV. The transitions between bands are smeared by 0.1 eV, and their lifetimes, which would smooth peaks and dips, are left out.", "A reflectance is a flat surface's at normal incidence, and the colour is that of its mirror reflection in daylight. They and ε are means over polarisations. The film is free-standing and has that mean ε, and the sunlight is AM1.5G. The sphere is far smaller than the wavelength, and a value for a range is a mean over photon energy.", "These are the figures of the magnetic order that is given, and can change much with that order. The plasma energy and colour can be far off if the moments are false.", "The lowest plasmon is taken as the first energy at which ε₁ rises through zero with an ε₂ under 2, or under 5 if that zero is sharp. The strongest peak of energy loss can lie far higher.", "The remaining notes are on the crystal's structure and ground state.", "Without a U, r²SCAN can turn an insulating oxide or halide with moments into a metal.", "r²SCAN can give a metal moments that are too large, or that the real one lacks, and can choose the wrong order."], "caution": "Some of these results are doubtful; see the notes after them.", "values": {"unscreened_plasma_energy_of_free_electrons_eV": 2.73, "least_unscreened_plasma_energy_over_polarisations_eV": 0.18, "polarisation_of_plasmon_and_onset": "across c", "lowest_plasmon_eV": 1.42, "interband_onset_eV": null, "width_of_clear_window_above_plasmon_eV": 0.85, "reflectance_percent": {"450 nm": 22, "550 nm": 16, "633 nm": 11, "650 nm": 10}, "permittivity_at_633_nm": {"ε1": 3.9, "ε2": 0.45}, "interband_ε2": {"0.5 eV": 3.2, "0.75 eV": 8.5, "1 eV": 12, "1.25 eV": 1.3, "1.5 eV": 0.23, "2 eV": 0.38, "3 eV": 3.8, "5 eV": 3.9}, "colour_CIELAB": {"L*": 46, "a*": -4, "b*": -13, "C*": 13}, "sunlight_absorbed_by_an_opaque_piece_percent": 67, "daylight_through_a_10_nm_film_percent": 86, "width_of_hyperbolic_range_eV": 0.41, "absorption_of_a_small_sphere_in_water_um2_per_um3": {"400 to 700 nm": 4.8, "700 to 1350 nm": 20}, "mean_interband_ε2_from_800_to_2500_nm": 5.5}, "structure": {"cell": {"a": 4.032, "c": 21.226}, "sites": [["Ba", "2a", 0, 0, 0], ["Ba", "4e", 0, 0, 0.1833], ["Ru", "4e", 0, 0, 0.4051], ["O", "2b", 0, 0, 0.5], ["O", "4e", 0, 0, 0.3112], ["O", "8g", 0, 0.5, 0.095]], "relaxed_in": "r²SCAN", "starting_structure": "a calculated one, made by putting other elements into a structure from the Materials Project or the Crystallography Open Database and relaxing it with the learned potential PET-OMat"}, "ground_state": {"method": "r²SCAN", "program": "dft", "energy_above_hull_meV_per_atom": 10, "magnetic_order": "ferromagnetic", "kind_of_order_is_decided_in_this_method": false}, "notes_on_the_results": {"notes": ["The free electrons' plasma energy is 2.73 eV (3.3 across c and 0.2 along c). The plasmon is given for light polarised across c, where the crystal conducts best. With the transitions between bands, the lowest plasmon lies at 1.42 eV, where that polarisation's ε₁ rises through zero and ε₂, with the free electrons' part, is 0.82. By axis, the lowest plasmons are: 1.42 eV across c and 1.51 eV along c.", "Up to 8 eV, the mean ε₂ of the transitions between bands has local peaks of 12 at 0.9 eV, 6.5 at 3.3 eV and 6.2 at 6.0 eV. For light polarised across c, the ε₂ of the transitions between bands is already over 1 at 0.3 eV, the lowest energy that is looked at, so no onset is given. But it falls under 1 higher up. Counting only energies below 5 eV, it stays there longest from 1.32 eV, and that stretch ends at 2.27 eV. It stays under 1 from the plasmon up to 2.27 eV, which is a clear window of 0.85 eV.", "Between 0.5 and 5 eV, a small sphere of it in water absorbs with its most prominent peak at 1.36 eV, where its cross-section for each volume is 163 μm² per μm³ and ε is −3.4 + 0.15i for the polarisation that absorbs most. The sphere's plasmon needs ε₁ near −3.5 and a small ε₂.", "From 0.3 eV, the lowest energy that is looked at, to 0.71 eV the crystal is hyperbolic: ε₁ is negative for one polarisation and positive for another, and in both larger in size than ε₂. The loss matters least at 0.47 eV, where ε is −44 + 11i across c and 28 + 6.9i along c. Its upper end is set by the positive ε₁, and just beyond it ε is 23 + 24i along c.", "Along the direction that has next to no free electrons, ε₁ is negative near 1.2 eV, just above a strong transition between bands. Local fields would move that resonance up, and its lifetime, which the smearing here gives no far tail, would weaken it. So a contrast, a colour or a hyperbolic range that rests on it is unreliable.", "The remaining notes are on the crystal's structure and ground state.", "The magnetic order is undecided, since the lowest states are too close to rank with confidence.", "The ground state leaves out spin–orbit coupling, which is strong on Ru, and can change or remove the moments, and with them the order and any gap."]}, "run_times": {"this_property": ["r²SCAN single point with independent-particle optics (12 atoms, 576 k-points, 79 empty bands, spin-polarised): 35 min on 16 vCPUs (AMD EPYC)."]}}